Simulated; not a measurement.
{"material": "A free film of polar orthorhombic (Pca2₁) Hf0.5Zr0.5O2 with (010) faces, 6 layers of cations thick, in a 2×1 cell, at its crystal's own lattice, bare, doped with 1 × (1 Ge for Hf) in the cell", "series": ["A free film of Hf0.5Zr0.5O2, 6 layers of cations thick, with 4 in each, at its crystal's own lattice, doped with 1 × (1 Ge for Hf) in the cell. What changes is the phase and its face.", "A free film of a compound in the phase polar orthorhombic (Pca2₁) with (010) faces, 6 layers of cations thick, in a 2×1 cell, at its crystal's own lattice, bare, doped with 1 × (1 Ge for the host's cation) in the cell. What changes is the compound.", "A free film of polar orthorhombic (Pca2₁) Hf0.5Zr0.5O2 with (010) faces, 6 layers of cations thick, in a 2×1 cell, at its crystal's own lattice, bare, doped with 1 × (a dopant's neutral group) in the cell. What changes is the dopant."], "method": "Plane-wave PAW DFT in VASP 6.6.1, with static nuclei and a 600 eV cutoff, on a neutral periodic film of Zr12Hf11GeO48 with 14 Å of vacuum and a dipole correction. It was cut from the crystal's r²SCAN+rVV10 structure (indexed on a cell of 5.248, 5.039 and 5.061 Å at 90.0°, 90.2° and 90.0°), with a face of 10.123 × 5.248 Å at 90.2°. Hf and Zr fill alternate planes, which cross the film. Energies are on a 1×2 k-mesh that is shifted off Γ. Levels are on a 1×2 one with Γ, which can miss a band's edge, and so are HSE06's energies, as differences from r²SCAN+rVV10's. One-shot HSE06 is HSE06's energy and levels on r²SCAN+rVV10's orbitals, without self-consistency. There is no vibrational energy, substrate or electrode. The cell has 24 cation sites, 4 in each layer, so the dopants aren't dilute. At each depth the learned potential PET-MAD, with an electrostatic term of ours, searched their sites and surroundings, from the undoped film's r²SCAN+rVV10 structure. The dopants stay in the named layers of cations, or for an anion beside them, and anything that only balances their charge may lie about a layer further. The middle is only 2 layers under a face's, so it isn't the bulk. It is both central layers, which dopants may share, so the sign of the vacuum's step there can depend on which the search took. A dopant may also take a Zr's place, and that Zr then takes a nearby Hf's in its layer. r²SCAN+rVV10 relaxed the lowest few, with every atom free and steps from PET-MAD, and the other functionals' values are single points on the lowest that keeps the phase, or failing that the lowest. For the solution energy the undoped film takes up 1 cation of rutile GeO2 and gives off 1 cation of monoclinic HfO2. By our own mark, a doped film keeps its phase if the bonds of the half of its cations that lie furthest from the dopants are, as vectors, within 0.16 Å of the undoped film's on average.", "known_errors": ["r²SCAN+rVV10's segregation energies, against 4 estimated from annealed surfaces (Y in ZrO2 and Al2O3, Ca in MgO and Mg in Al2O3): 143% off on average (our mark is 50%), and 3 are too large in size; 4 of 4 have the right sign. This missed our marks. Their trends across dopants, and the solution energies, are unchecked.", "The crystals' ionisation energies in HSE06, one-shot or self-consistent, against 9 from photoemission on oxides and GaN: 7% off on average (our mark is 10%), and 3 are too large in size; the changes between them are 71% off (mark 50%), and 24 of 27 go the right way. This missed our marks.", "A search with twice the effort, from another seed, found a lower form, by over 0.05 eV a cell, in 3 of 35 of the dopants' depths that keep their phase. The largest gain was 1.05 eV a cell, or 70% of their mean solution energy.", "In PBEsol, Quantum ESPRESSO's energies for each area differ from VASP's by 1.1% on average, in 82 of our bare films.", "On average over the 306 of our bare Hf0.5Zr0.5O2 films that had both, one-shot HSE06 differs from self-consistent HSE06 by 0.2% in the energy for each area, +0.05 eV (+0.6%) in the ionisation energy and +0.13 eV (+2.4%) in the gap.", "A dopant's own empty level may be further off. One-shot gaps are wider than self-consistent ones by 10% in TiO2, 32% in CeO2, and within 5% of them in our other compounds that had both.", "A doped film often has several nearly tied forms, and which is lowest can change the vacuum's step by 1 eV, or as much as its whole size."], "doubts": ["Some of these results are doubtful; see the notes after them."], "thickness_at_the_crystal's_density_nm": 1.51, "segregation_energy_eV_per_Ge": {"about": "The film's energy with the dopants there, over that with them in its middle.", "in the top layer": {"r²SCAN+rVV10": -0.636, "r²SCAN": -0.62, "PBEsol": -0.601, "LDA": -0.681, "one-shot HSE06": -0.763, "methods_agree_on_the_sign": "yes"}, "in the second layer": {"r²SCAN+rVV10": -0.458, "r²SCAN": -0.46, "PBEsol": -0.443, "LDA": -0.548, "one-shot HSE06": -0.56, "methods_agree_on_the_sign": "yes"}}, "about_the_edges": "Against the vacuum beside each face. The film's own edges are its last filled and first empty levels, wherever in the film they lie.", "the_undoped_film's_own_edges_eV": {"r²SCAN+rVV10": {"top": {"ionisation_energy": 8.07, "electron_affinity": 3.9}, "bottom": {"ionisation_energy": 8.07, "electron_affinity": 3.9}, "gap": 4.18}, "one-shot HSE06": {"top": {"ionisation_energy": 8.84, "electron_affinity": 3.45}, "bottom": {"ionisation_energy": 8.84, "electron_affinity": 3.45}, "gap": 5.4}}, "about_the_sites": "Coordinations are Hoppe's effective ones, with their weighted bond lengths, and charges are Bader's.", "with_the_dopants": {"in the top layer": {"search": "PET-MAD relaxed 178 starts, of which 0 left the phase, and r²SCAN+rVV10 relaxed 3. Of PET-MAD's starts, 4 came from the forms that like dopants or hosts take. The others ended +0.18 and +0.33 eV from this one.", "r²SCAN+rVV10_change_in_the_bonds_far_from_them_A": 0.01, "that_change_in_each_layer_from_the_top_A": [0.16, 0.13, 0.03, 0.01, 0.0, 0.0], "solution_energy_eV_per_Ge": {"r²SCAN+rVV10": -0.301, "r²SCAN": -0.336, "PBEsol": -0.324, "LDA": -0.24, "one-shot HSE06": -0.399, "methods_agree_on_the_sign": "yes"}, "change_from_the_undoped_film_in_the_top's_vacuum_over_the_bottom's_eV": {"r²SCAN+rVV10": -0.25, "r²SCAN": -0.24, "PBEsol": -0.23, "LDA": -0.23}, "the_film's_own_edges_eV": {"r²SCAN+rVV10": {"top": {"ionisation_energy": 7.83, "electron_affinity": 3.65}, "bottom": {"ionisation_energy": 8.08, "electron_affinity": 3.9}, "gap": 4.18}, "one-shot HSE06": {"top": {"ionisation_energy": 8.6, "electron_affinity": 3.2}, "bottom": {"ionisation_energy": 8.84, "electron_affinity": 3.44}, "gap": 5.4}}, "r²SCAN+rVV10_sites": [{"what": "Ge", "depth_under_the_top_layer_A": 0.02, "coordination": 3.9, "bond_A": 1.786, "bader_charge_e": 2.43}]}, "in the second layer": {"search": "PET-MAD relaxed 178 starts, of which 0 left the phase, and r²SCAN+rVV10 relaxed 2. Of PET-MAD's starts, 4 came from the forms that like dopants or hosts take. The others ended +0.03 eV from this one.", "r²SCAN+rVV10_change_in_the_bonds_far_from_them_A": 0.03, "that_change_in_each_layer_from_the_top_A": [0.22, 0.33, 0.14, 0.06, 0.02, 0.01], "solution_energy_eV_per_Ge": {"r²SCAN+rVV10": -0.122, "r²SCAN": -0.176, "PBEsol": -0.166, "LDA": -0.108, "one-shot HSE06": -0.197, "methods_agree_on_the_sign": "yes"}, "change_from_the_undoped_film_in_the_top's_vacuum_over_the_bottom's_eV": {"r²SCAN+rVV10": 0.16, "r²SCAN": 0.16, "PBEsol": 0.14, "LDA": 0.14}, "the_film's_own_edges_eV": {"r²SCAN+rVV10": {"top": {"ionisation_energy": 8.23, "electron_affinity": 4.33}, "bottom": {"ionisation_energy": 8.07, "electron_affinity": 4.17}, "gap": 3.9}, "one-shot HSE06": {"top": {"ionisation_energy": 9.0, "electron_affinity": 3.88}, "bottom": {"ionisation_energy": 8.84, "electron_affinity": 3.72}, "gap": 5.13}}, "r²SCAN+rVV10_sites": [{"what": "Ge", "depth_under_the_top_layer_A": 2.83, "coordination": 4.9, "bond_A": 1.818, "bader_charge_e": 2.49}]}, "in the middle": {"search": "PET-MAD relaxed 212 starts, of which 0 left the phase, and r²SCAN+rVV10 relaxed 4. Of PET-MAD's starts, 6 came from the forms that like dopants or hosts take. The others ended +0.09, +0.20 and +0.33 eV from this one.", "r²SCAN+rVV10_change_in_the_bonds_far_from_them_A": 0.14, "that_change_in_each_layer_from_the_top_A": [0.18, 0.34, 0.45, 0.36, 0.08, 0.03], "solution_energy_eV_per_Ge": {"r²SCAN+rVV10": 0.336, "r²SCAN": 0.284, "PBEsol": 0.277, "LDA": 0.44, "one-shot HSE06": 0.364, "methods_agree_on_the_sign": "yes"}, "change_from_the_undoped_film_in_the_top's_vacuum_over_the_bottom's_eV": {"r²SCAN+rVV10": 0.24, "r²SCAN": 0.24, "PBEsol": 0.23, "LDA": 0.23}, "the_film's_own_edges_eV": {"r²SCAN+rVV10": {"top": {"ionisation_energy": 8.14, "electron_affinity": 4.38}, "bottom": {"ionisation_energy": 7.9, "electron_affinity": 4.14}, "gap": 3.76}, "one-shot HSE06": {"top": {"ionisation_energy": 8.91, "electron_affinity": 3.95}, "bottom": {"ionisation_energy": 8.67, "electron_affinity": 3.71}, "gap": 4.97}}, "r²SCAN+rVV10_sites": [{"what": "Ge", "depth_under_the_top_layer_A": 7.81, "coordination": 4.9, "bond_A": 1.852, "bader_charge_e": 2.47}]}}, "r²SCAN+rVV10_structure_with_the_dopants_in_the_top_layer": {"cell_A": [[10.123, 0.0, 0.0], [-0.019, 5.248, 0.0], [0.0, 0.0, 29.0]], "fractional_positions": {"O": "0.7224 0.3610 0.7592; 0.4915 0.7659 0.7524; 0.0143 0.3294 0.7508; 0.2142 0.7368 0.7448; 0.7338 0.8700 0.6952; 0.2299 0.2629 0.6861; 0.4965 0.2461 0.6861; 0.0205 0.6612 0.6737; 0.7497 0.3634 0.6703; 0.9724 0.1528 0.6674; 0.5032 0.7504 0.6619; 0.2624 0.7452 0.6598; 0.3040 0.1140 0.6013; 0.5472 0.3480 0.5989; 0.7999 0.1134 0.5977; 0.0669 0.3001 0.5921; 0.0347 0.7891 0.5821; 0.7937 0.6171 0.5759; 0.5604 0.8604 0.5748; 0.3057 0.6144 0.5722; 0.7495 0.2564 0.5063; 0.2511 0.2466 0.5063; 0.0007 0.2125 0.5058; 0.5018 0.2215 0.5051; 0.0014 0.7180 0.4944; 0.7507 0.7472 0.4934; 0.5013 0.7162 0.4933; 0.2495 0.7542 0.4922; 0.8091 0.1061 0.4272; 0.0631 0.3593 0.4249; 0.2943 0.1171 0.4245; 0.5380 0.2976 0.4178; 0.5676 0.8114 0.4057; 0.0481 0.8430 0.4011; 0.3082 0.6084 0.3995; 0.8024 0.6007 0.3979; 0.9971 0.2442 0.3387; 0.7480 0.2180 0.3378; 0.2519 0.8632 0.3294; 0.4909 0.7139 0.3263; 0.4974 0.2189 0.3263; 0.0009 0.7405 0.3144; 0.7433 0.7387 0.3137; 0.2302 0.3682 0.3054; 0.7139 0.2755 0.2518; 0.9931 0.2612 0.2474; 0.4956 0.8328 0.2415; 0.2129 0.8469 0.2408", "Zr": "0.8493 0.1609 0.7242; 0.3663 0.9278 0.7116; 0.3711 0.4515 0.6330; 0.9088 0.4584 0.6253; 0.3798 0.9560 0.5423; 0.8714 0.9505 0.5405; 0.3720 0.4541 0.4589; 0.8801 0.4521 0.4569; 0.4069 0.9763 0.3738; 0.8712 0.9405 0.3662; 0.8651 0.4224 0.2879; 0.3458 0.6592 0.2741", "Ge": "0.1237 0.5017 0.7161", "Hf": "0.6174 0.5635 0.7151; 0.6301 0.0482 0.6360; 0.1213 0.9882 0.6347; 0.6225 0.5196 0.5414; 0.1296 0.5125 0.5371; 0.6302 0.0150 0.4620; 0.1216 0.0181 0.4581; 0.6187 0.4972 0.3636; 0.1315 0.5441 0.3634; 0.1150 0.0590 0.2853; 0.6160 0.0058 0.2841"}}, "notes_on_the_results": {"doubts": ["PET-MAD hasn't shown that the film with the dopants in the middle returns to its phase with the host's own atoms put back, so its values may include a lasting rearrangement of the host."]}, "run_times": ["a crystal's r²SCAN+rVV10 relaxation in VASP, with steps from PET-MAD, 6 runs (12 to 24 atoms): 246 to 776 s each on 16 vCPUs (AMD EPYC, Intel Xeon).", "a search of the faces with the learned potential PET-MAD, 4 runs (36 to 72 atoms): 166 to 295 s each on 16 vCPUs (AMD EPYC, Intel Xeon).", "a film's r²SCAN+rVV10 relaxation in VASP, with steps from PET-MAD, 14 runs (36 to 72 atoms): 673 to 2,245 s each on 16 vCPUs (AMD EPYC, Intel Xeon).", "a search of the dopants' sites with the learned potential PET-MAD, 6 runs (72 atoms): 100 to 386 s each on 32 vCPUs (AMD EPYC, Intel Xeon).", "a search of the dopants' sites with the learned potential PET-MAD, 10 runs (72 atoms): 14 to 148 s each on 8 vCPUs (AMD EPYC, Intel Xeon).", "a film's single points in VASP, in r²SCAN+rVV10, r²SCAN, PBEsol and the LDA, with Bader's charges by critic2, 4 runs (72 atoms): 1,526 to 2,045 s each on 16 vCPUs (AMD EPYC).", "a film's one-shot HSE06 single point in VASP, after one in r²SCAN+rVV10, 4 runs (72 atoms): 689 to 1,440 s each on 16 vCPUs (AMD EPYC, Intel Xeon).", "a crystal's single points in VASP, in r²SCAN+rVV10, r²SCAN, PBEsol and the LDA, with Bader's charges by critic2, 2 runs (6 to 24 atoms): 253 to 301 s each on 8 vCPUs (AMD EPYC).", "a crystal's one-shot HSE06 single point in VASP, after one in r²SCAN+rVV10 (24 atoms): 190 s on 16 vCPUs (AMD EPYC).", "a crystal's r²SCAN+rVV10 relaxation in VASP, with steps from PET-MAD (6 atoms): 334 s on 8 vCPUs (AMD EPYC).", "a crystal's one-shot HSE06 single point in VASP, after one in r²SCAN+rVV10, 2 runs (6 to 12 atoms): 135 to 269 s each on 8 vCPUs (AMD EPYC).", "a crystal's single points in VASP, in r²SCAN+rVV10, r²SCAN, PBEsol and the LDA, with Bader's charges by critic2 (12 atoms): 176 s on 16 vCPUs (AMD EPYC)."]}